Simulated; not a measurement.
{"formula": "Cs4Pa3US12", "space_group": "Im-3m", "property": "a calculation that gave no result", "of": {"calculation": "harmonic phonons", "settings": {"functional": "r2SCAN", "listed": true}}, "method": {"name": "harmonic phonons, for the crystal as relaxed in r²SCAN+rVV10", "program": "dft"}, "notes": ["The remaining notes are on the crystal's structure and ground state.", "Few compounds of Pa have been made, so a missing competing phase is likelier than usual.", "A partly filled 5f shell has several states in r²SCAN, and a calculation can end in one that is up to 0.1 eV per atom above the lowest, with another gap and another ranking of the magnetic orders.", "The ground state's moments on uranium are the spins alone, without the orbital moments that spin–orbit coupling brings. The real moments on uranium, and their order, may be quite different, or they may vanish.", "r²SCAN puts the filled 5f levels of uranium too high and the empty ones too low, so the real gap may be much wider than r²SCAN's.", "With spin–orbit coupling a gap in r²SCAN+rVV10 is usually too narrow, so it needn't be nearer the real one than the gap without.", "r²SCAN+rVV10 can choose the wrong magnetic order, or give one to a crystal that really has none."], "caution": "The crystal's structure or ground state is in some doubt; see the notes after the results.", "structure": {"cell": {"a": 10.511}, "sites": [["Cs", "8c", 0.25, 0.25, 0.25], ["Pa", "6b", 0, 0.5, 0.5], ["U", "2a", 0, 0, 0], ["S", "12d", 0.25, 0, 0.5], ["S", "12e", 0.2491, 0, 0]], "relaxed_in": "r²SCAN+rVV10", "starting_structure": "a calculated one from the Alexandria database"}, "ground_state": {"method": "r²SCAN+rVV10", "program": "dft", "energy_above_hull_meV_per_atom": 0, "magnetic_order": "antiferromagnetic"}, "notes_on_the_results": {"notes": ["It was stopped before it finished.", "The remaining notes are on the crystal's structure and ground state.", "The ground state's band edges weren't searched for again with spin–orbit coupling, so its gap with that may be too wide."]}, "run_times": {"this_calculation": ["r²SCAN+rVV10 single point, 87 runs (spin-polarised): from 2.9 min (40 atoms, 32 k-points) to 1.7 h (80 atoms, 16 k-points) on 16 vCPUs, summing to 75 h.", "PBEsol+U single point, 3 runs (40 atoms, spin-polarised): from 46 s to 1.8 min (both of those: 16 k-points) on 16 vCPUs (Intel Xeon), summing to 4.2 min.", "PBEsol+U search for the lowest filling of the orbitals (40 atoms, 3 k-points, spin-polarised, light settings): 7.2 min on 4 vCPUs (Intel Xeon).", "PBEsol+U relaxation (40 atoms, 18 k-points, spin-polarised, 5 steps): 3.6 min on 16 vCPUs (Intel Xeon).", "PBEsol+U single point with band energies, 2 runs (40 atoms, 32 k-points, spin-polarised): 2.8 min (bands at 31 k-points) and 3.8 min (bands at 45 k-points) on 16 vCPUs (Intel Xeon).", "PBEsol+U DFPT permittivity and Born charges with their ground state (40 atoms, 32 k-points, 144-point k-mesh for the field's response in a reduced basis, spin-polarised): 17 min on 32 vCPUs (Intel Xeon).", "Together these used 1209 vCPU-hours."]}}